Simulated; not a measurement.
{"formula": "ScCoIr2B2", "space_group": "Cmmm", "property": "relaxed structure and formation energy", "method": {"name": "r²SCAN", "program": "dft", "known_error": "On alloys and other crystals with few anions or none in our tests, it missed measured formation enthalpies by 0.05 eV per atom and volumes by 1.5% on average. Its competing phases and elements may have used any of our builds. Put on one zero, their energies agreed within 0.13 meV per atom in nine of ten, but about one magnetic run in fifty ended in another state."}, "notes": ["A learned potential took the relaxation's first steps, and DFT finished it. No distortion of lower symmetry was looked for, except any that an order of spins or orbitals brings, so the crystal may be unstable against one.", "The values with spin–orbit coupling rest on a further run, with no atom moved. All the others leave it out.", "The hull is built from a list of measured and predicted phases of these elements, in the same method. Most of those were relaxed by a learned potential and then loosely by DFT, which in a few left the potential's cell as it was.", "In our tests the cohesive energies of 22 transition metals missed by 0.4 eV per atom on average, and a compound carries its elements' errors in proportion.", "The states at the Fermi level are averaged over about 0.1 eV.", "Our list of phases has no other structure of this formula, so none was compared.", "r²SCAN puts the magnetic metals Cr, Fe and Co too low in energy beside many of their compounds, so one that has been made can seem unstable, most of all where that element is among its competing phases. In our tests, the formation energies of CoSb, Co₂P, Zr₂Co, HfCo₂, FeGe, FeSi and Cr₃Si lay about 0.1 to 0.2 eV per atom above measured ones, but those of Pt's alloys with Cr or Fe (CrPt₃, FePt, FePt₃ and Fe₃Pt) lay about as far below."], "structure": {"cell": {"a": 5.405, "b": 8.847, "c": 2.973}, "sites": [["Sc", "2a", 0, 0, 0], ["Co", "2c", 0.5, 0, 0.5], ["Ir", "4f", 0.25, 0.25, 0.5], ["B", "4i", 0, 0.3491, 0]], "relaxed_in": "r²SCAN", "before_relaxation": {"source": "a calculated one, made by putting other elements into a structure from the Materials Project or the Crystallography Open Database and relaxing it with the learned potential PET-OMat", "space_group": "Cmmm", "cell": {"a": 5.448, "b": 8.931, "c": 2.974}, "sites": [["Sc", "2a", 0, 0, 0], ["Co", "2c", 0.5, 0, 0.5], ["Ir", "4f", 0.25, 0.25, 0.5], ["B", "4i", 0, 0.3485, 0]]}}, "values": {"formation_energy_eV_per_atom": -0.647, "energy_above_hull_meV_per_atom": 49, "cohesive_energy_eV_per_atom": 6.54, "band_gap_eV": 0.0, "states_at_fermi_level_per_eV_per_atom": 0.24, "unenhanced_sommerfeld_coefficient_mJ_per_K2_per_mol_of_atoms": 0.56, "density_g_per_cm3": 11.91, "volume_Å3_per_atom": 11.85, "magnetic_order": "none", "formation_energy_with_spin_orbit_eV_per_atom": -0.638, "band_gap_with_spin_orbit_eV": 0.0, "states_at_fermi_level_with_spin_orbit_per_eV_per_atom": 0.23, "dimensions_of_bonding": 3, "is_polar": false, "nearest_neighbours_Å": {"Co–B": 2.0, "Ir–B": 2.19, "Sc–Sc": 2.97}, "neighbours": {"Sc": "2 Sc at 2.97 Å, 8 Ir at 2.99 Å, 6 B (4 at 3.01 and 2 at 3.09 Å) and 4 Co at 3.08 Å", "Co": "4 B at 2.00 Å, 4 Ir at 2.59 Å, 2 Co at 2.97 Å and 4 Sc at 3.08 Å", "Ir": "4 B at 2.19 Å, 2 Co at 2.59 Å, 4 Ir (2 at 2.70 and 2 at 2.97 Å) and 4 Sc at 2.99 Å", "B": "2 Co at 2.00 Å, 4 Ir at 2.19 Å and 3 Sc (2 at 3.01 and 1 at 3.09 Å)"}, "lowest_mixture_of_other_formulas": [{"formula": "CoB", "space_group": "Pnma", "share_of_atoms": 0.333, "formation_energy_eV_per_atom": -0.287, "structure_is_from": "the Materials Project"}, {"formula": "Sc2Ir5B3", "space_group": "P4/mbm", "share_of_atoms": 0.333, "formation_energy_eV_per_atom": -0.839, "structure_is_from": "our own calculations"}, {"formula": "Sc3Ir5B2", "space_group": "P4/mbm", "share_of_atoms": 0.333, "formation_energy_eV_per_atom": -0.961, "structure_is_from": "the Materials Project"}], "energy_above_that_mixture_meV_per_atom": 49}, "notes_on_the_results": {"notes": ["The formation energy is relative to hcp Sc (ferromagnetic in r²SCAN, unlike the real metal; the moments lower that metal by about 40 meV per Sc atom), ferromagnetic fcc Co (lower in r²SCAN than its usual form), fcc Ir and α-rhombohedral B.", "No lower state came from starting with parallel or opposed spins. The first, coarse run had moments, which died in the relaxation.", "Its electrons could fill whole bands, but these overlap the next by at least 1.18 eV."]}, "run_times": {"relaxation_and_ground_state": ["r²SCAN single point, 11 runs: from 6 s (6 atoms, 480 k-points, light settings) to 20 s (12 atoms, 216 k-points, spin-polarised, light settings) on 4 vCPUs (AMD EPYC), summing to 2.2 min.", "r²SCAN single point (12 atoms, 240 k-points, spin-polarised, light settings): 17 s on 16 vCPUs (AMD EPYC).", "r²SCAN relaxation, 2 runs (6 atoms, 540 k-points, spin-polarised, 6 steps): 15 to 16 s each on 16 vCPUs (AMD EPYC).", "r²SCAN single point with band energies (6 atoms, 672 k-points, bands at 478 k-points): 7 s on 16 vCPUs (AMD EPYC).", "r²SCAN single point with density of states (6 atoms, 324 k-points, 2,592-point k-mesh for the density of states): 11 s on 4 vCPUs (AMD EPYC).", "r²SCAN+SOC single point with density of states (6 atoms, 324 k-points, 2,592-point k-mesh for the density of states): 19 s on 16 vCPUs (AMD EPYC).", "Together these used 29 vCPU-minutes."]}}